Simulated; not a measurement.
{"formula": "Sc3Ru2Sn", "space_group": "P4/mmm", "property": "electric field gradients and quadrupole couplings", "method": {"name": "r²SCAN", "program": "dft", "known_error": "In our tests on 74 crystals, 83 quadrupole couplings of various elements lay typically 10% from the measured ones, and within 25% four times in five, though small ones can be far off."}, "notes": ["The gradients are for atoms at rest. Vzz is the tensor's principal value of largest size. A coupling is the size of eQVzz/h, for the isotope's tabulated quadrupole moment Q (Stone, IAEA, INDC(NDS)-0833, 2021). A site's number counts its element's sites in the structure's order.", "Spin–orbit coupling is left out, which can move the gradients at and beside Sn. In our tests it moved some heavy elements' by next to nothing, and Bi's in Bi₂Se₃ by over half."], "caution": "Some of these results are doubtful; see the notes after them.", "values": {"sites": {"Sc1": {"Vzz_1e21_V_per_m2": -0.1, "asymmetry": 0.0, "Vzz_axis": "along c (towards a neighbouring Sc)", "isotope": "45Sc", "quadrupole_coupling_size_MHz": 0.555, "highest_NQR_line_MHz": 0.119}, "Sc2": {"Vzz_1e21_V_per_m2": 1.5, "asymmetry": 0.0, "Vzz_axis": "along c (towards a neighbouring Sc)", "isotope": "45Sc", "quadrupole_coupling_size_MHz": 7.96, "highest_NQR_line_MHz": 1.71}, "Ru": {"Vzz_1e21_V_per_m2": 3.48, "asymmetry": 0.0, "isotope": "101Ru", "quadrupole_coupling_size_MHz": 38.8, "highest_NQR_line_MHz": 11.6}, "Sn": {"Vzz_1e21_V_per_m2": -6.59, "asymmetry": 0.0}}}, "structure": {"cell": {"a": 3.325, "c": 9.876}, "sites": [["Sc", "1a", 0, 0, 0], ["Sc", "2g", 0, 0, 0.304], ["Ru", "2h", 0.5, 0.5, 0.1624], ["Sn", "1d", 0.5, 0.5, 0.5]], "relaxed_in": "r²SCAN", "starting_structure": "a calculated one from the Open Quantum Materials Database"}, "ground_state": {"method": "r²SCAN", "program": "dft", "energy_above_hull_meV_per_atom": 2, "magnetic_order": "none"}, "notes_on_the_results": {"notes": ["At Sc1, a coarser mesh of k-points changes the gradient by 17%.", "At Ru and Sn, a coarser mesh of k-points may change the gradient by up to a quarter, or by 0.04 × 10²¹ V/m² where it is small."]}, "run_times": {"this_property": ["r²SCAN single point with electric field gradients (6 atoms, 3,610 k-points): 9 s on 16 vCPUs (AMD EPYC).", "r²SCAN single point with electric field gradients (6 atoms, 1,800 k-points): 18 s on 4 vCPUs (AMD EPYC).", "Together these used 3.6 vCPU-minutes."]}}